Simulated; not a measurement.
{"material": "amorphous Nb₀.₆Be₀.₄O₁.₆₃N₀.₁₈ on GaN", "family": "amorphous insulators on GaN and silicon carbide", "design": {"channel": "GaN", "host": "Nb", "guest": "Be", "share": 0.4, "nitrogen": 0.1}, "what": "band alignment of amorphous Nb₀.₆Be₀.₄O₁.₆₃N₀.₁₈ on GaN(0001)", "method": "The line-up is the mean of 10 stacks in r²SCAN, and the insulator's edges are the median of 6 vibrating cells in dielectric-dependent PBE0. All were quenched with the learned potential PET-MAD. The channel's edges are HSE06's, with spin–orbit coupling. The code is our DFT code, but for the channel's lattice and spin–orbit shift and the permittivity, which are VASP's. The interfaces are abrupt, with no interlayer. A stack has a gap if r²SCAN gives it over 0.3 eV at its one k-point. The others are averaged in, and the barriers are unsound if they are the majority. The optical permittivity is from r²SCAN in VASP.", "check_against_measurements": {"summary": "Barriers for holes were compared with 18 photoemission values from three groups, mostly of simple oxides on GaN. A change of insulator within one group's values was 0.63 eV off, against 1.03 eV for predicting no change, but among the metal oxides alone it was hardly better than predicting no change. Barriers for electrons failed the same check (1.6 eV off, no better than no change), and oxynitrides, the interface's own dipole and the other properties are unchecked.", "properties": {"barrier for holes": {"bar": "missed, with an error in a change of 0.63 eV, where 0.5 was allowed and predicting no change gives 1.03", "least_change_taken_as_resolved": "0.65 eV"}}, "failed": {"barrier for electrons": "an error in a change of 1.63 eV, against a bar of 0.50 and 1.60 for predicting no change"}}, "known_limit": "Against 12 measured cases on GaN and SiC, ten of this method's conduction edges were within about 0.8 eV, as often high as low. MgO's was about 3 eV too low, and that of an oxide of Al and Ti 1.5 eV too high. So a change in the barrier for electrons between insulators was no better than predicting none.", "caveats": ["By our own rule, a cell is partly crystallised if its cations' strongest Bragg peak is over half a perfect crystal's. Glassy ones have 0.15 to 0.4 of it, and some lie between.", "The hybrid's gaps of these glasses can miss those of real films by about 2 eV either way. Silica's is 9.9 eV against a measured 8.9 (Afanas'ev and Stesmans, 2000), and MgO's barriers on GaN are 2.3 eV for holes and 0.1 for electrons, against a measured 1.2 and 2.8 (Supardan and colleagues, 2019)."], "percent_of_stacks_with_a_gap": 100.0, "channel_gap_ev": 3.154, "values": {"electron_barrier_ev": 0.802, "hole_barrier_ev": 0.782, "insulator_gap_ev": 4.738}, "standard_errors_of_sampling": {"electron_barrier_ev": 0.103, "hole_barrier_ev": 0.139, "insulator_gap_ev": 0.154}, "partly_crystallised_but_counted_with_the_rest": {"stacks": "0 of 10", "cells_of_the_glass": "0 of 6"}, "definitions": "The barrier for holes is the channel's valence edge less the insulator's, and that for electrons is the insulator's conduction edge less the channel's. By our own rule, the glass's valence edge passes over one filled level for every 20 anions, which in oxides usually puts it 0.2 to 0.7 eV under the highest, and with nitrogen can put it further. Its conduction edge passes over up to as many empty levels that are spread over fewer than ten atoms.", "run_times": ["r²SCAN and HSE06 on the channel's crystal in our DFT code (4 atoms): 11 s on 16 vCPUs (Intel Xeon).", "melt, quench and vibrations of the glass with PET-MAD, 6 runs (112 atoms): 2,159 to 2,585 s each on 4 vCPUs (AMD EPYC).", "r²SCAN relaxation of the glass in our DFT code, 6 runs (112 atoms): 239 to 349 s each on 16 vCPUs (Intel Xeon).", "levels of the glass in our DFT code, once with HSE06 and twice with dielectric-dependent PBE0, 6 runs (112 atoms): 391 to 538 s each on 16 vCPUs (Intel Xeon).", "melt and quench of the insulator on the channel with PET-MAD, 10 runs (289 atoms): 562 to 2,590 s each on 16 vCPUs (AMD EPYC, Intel Xeon).", "r²SCAN relaxation of the stack in our DFT code, 10 runs (379 atoms): 465 to 917 s each on 16 vCPUs (Intel Xeon)."]}